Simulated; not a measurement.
{"material": "amorphous B₀.₈Si₀.₂O₁.₆ on SiGe", "family": "amorphous insulators on silicon, germanium and other cubic channels", "design": {"channel": "SiGe", "host": "B", "guest": "Si", "share": 0.2, "nitrogen": 0}, "what": "one cell of amorphous B₀.₈Si₀.₂O₁.₆", "formula": "B40O80Si10", "method": "Quenched from the melt with the learned potential PET-MAD, which also gave the vibrations, and relaxed with its cell in r²SCAN (our DFT code). The gap with vibrations is from one snapshot, so its difference from the gap at rest is noisy. A gap is at Γ. It passes over one filled level for every 20 anions, and up to as many empty ones that are spread over fewer than ten atoms. The optical permittivity is from r²SCAN in VASP.", "check_against_measurements": {"summary": "This method failed its check, against internal photoemission from one group on 12 channels and photoemission from seven groups on silicon. Between channels, a change in the insulator's conduction edge over the channel's valence edge was 0.68 eV off (root mean square), where 0.5 was allowed and predicting no change gives 0.70. A change of insulator was 0.69 eV off for electrons, against 0.64, and 0.87 for holes, against 0.92. Without silica, both were about twice as far off as predicting no change. Against internal photoemission, the conduction edges of insulators other than silica lay 0.5 eV too low on silicon, on average, and 0.5 eV too high on germanium. Barriers for holes were 0.7 eV too high on average, and Al₂O₃'s and HfO₂'s on silicon 0.9 to 2.3 eV too high. Nine of the alloy channels weren't compared, SiGe among them. The channel's gap, which the barrier for electrons subtracts, is unchecked, as are the density, the permittivity and the bonds.", "properties": {}}, "caveats": ["By our own rule, a cell is partly crystallised if its cations' strongest Bragg peak is over half a perfect crystal's. Glassy ones have 0.15 to 0.4 of it, and some lie between.", "The hybrid's gaps of these glasses can miss those of real films by about 2 eV either way. Silica's is 9.9 eV against a measured 8.9 (Afanas'ev and Stesmans, 2000)."], "quench_ps": 14.4, "partly_crystallised": false, "density_g_cm3": 1.839, "optical_permittivity_zz": 2.075, "gap_ev": {"r2scan": 6.214, "hse06": 7.268, "dielectric_dependent_pbe0": 10.332, "dielectric_dependent_pbe0_with_vibrations": 9.672}, "cations": {"B": {"anions_around": 3.025, "median_bond_angstrom": 1.365}, "Si": {"anions_around": 4.0, "median_bond_angstrom": 1.617}}, "largest_force_left_ev_angstrom": 0.047, "structure_from_learned_potential": {"lattice_angstrom": [[12.239, 0.0, 0.0], [0.0, 12.239, 0.0], [0.0, 0.0, 12.239]], "sites_fractional": [["O", 0.6313, 0.6951, 0.3423], ["O", 0.2672, 0.4228, 0.3574], ["B", 0.4108, 0.6395, 0.7112], ["O", 0.5139, 0.3925, 0.0372], ["O", 0.7175, 0.4395, 0.9902], ["B", 0.4465, 0.9578, 0.2811], ["O", 0.0858, 0.9341, 0.6932], ["O", 0.6, 0.7826, 0.513], ["O", 0.0414, 0.2462, 0.4721], ["B", 0.8713, 0.941, 0.329], ["O", 0.3534, 0.435, 0.1832], ["B", 0.121, 0.2528, 0.5551], ["O", 0.9861, 0.3454, 0.2874], ["B", 0.3137, 0.6832, 0.5275], ["O", 0.9131, 0.0398, 0.2931], ["B", 0.7533, 0.6954, 0.721], ["O", 0.8844, 0.3543, 0.654], ["B", 0.0143, 0.8643, 0.641], ["B", 0.1547, 0.0205, 0.387], ["O", 0.2258, 0.0609, 0.4607], ["B", 0.6647, 0.5165, 0.5239], ["B", 0.4096, 0.3485, 0.7289], ["B", 0.0634, 0.966, 0.0206], ["B", 0.4995, 0.4046, 0.5565], ["O", 0.1526, 0.6641, 0.9716], ["O", 0.0824, 0.5085, 0.4336], ["B", 0.2909, 0.1972, 0.9741], ["O", 0.0205, 0.524, 0.992], ["O", 0.5339, 0.7431, 0.1797], ["Si", 0.2066, 0.5352, 0.3902], ["B", 0.6438, 0.7005, 0.4534], ["O", 0.447, 0.4231, 0.6528], ["O", 0.3682, 0.9037, 0.3391], ["O", 0.9349, 0.8526, 0.3489], ["O", 0.7608, 0.2276, 0.228], ["O", 0.5384, 0.888, 0.6589], ["O", 0.0314, 0.9791, 0.1277], ["O", 0.338, 0.4969, 0.9823], ["B", 0.9467, 0.6764, 0.6331], ["B", 0.9932, 0.5138, 0.4956], ["Si", 0.4633, 0.1505, 0.8236], ["Si", 0.5966, 0.4867, 0.9929], ["O", 0.6874, 0.1258, 0.3774], ["Si", 0.9485, 0.3074, 0.4064], ["O", 0.5106, 0.131, 0.0769], ["B", 0.2766, 0.1603, 0.467], ["B", 0.9897, 0.4241, 0.0322], ["O", 0.4427, 0.7229, 0.3487], ["O", 0.5572, 0.4913, 0.5127], ["O", 0.2694, 0.5861, 0.4946], ["O", 0.6888, 0.1962, 0.0493], ["O", 0.7613, 0.9266, 0.3399], ["O", 0.3429, 0.5999, 0.7892], ["O", 0.5727, 0.1752, 0.896], ["B", 0.7132, 0.1596, 0.1517], ["Si", 0.0198, 0.0734, 0.2186], ["O", 0.7331, 0.4376, 0.5651], ["O", 0.9579, 0.5799, 0.5745], ["O", 0.0429, 0.043, 0.9436], ["O", 0.5212, 0.7424, 0.9876], ["O", 0.5514, 0.9605, 0.3217], ["O", 0.3559, 0.1476, 0.8985], ["Si", 0.1916, 0.7739, 0.032], ["O", 0.8631, 0.6819, 0.7052], ["B", 0.5923, 0.598, 0.7961], ["B", 0.433, 0.2703, 0.4183], ["Si", 0.3827, 0.3991, 0.0597], ["O", 0.4168, 0.0035, 0.1851], ["B", 0.76, 0.2009, 0.3374], ["O", 0.7018, 0.6209, 0.7876], ["O", 0.9619, 0.2645, 0.8039], ["B", 0.1601, 0.7068, 0.257], ["O", 0.432, 0.3292, 0.3227], ["O", 0.4905, 0.3065, 0.5058], ["O", 0.454, 0.2472, 0.7333], ["O", 0.9293, 0.9341, 0.6124], ["O", 0.3324, 0.3824, 0.8014], ["O", 0.324, 0.285, 0.0344], ["O", 0.4449, 0.8542, 0.8251], ["O", 0.6893, 0.0529, 0.1786], ["Si", 0.4355, 0.8396, 0.9565], ["O", 0.2285, 0.2454, 0.5198], ["B", 0.6108, 0.8133, 0.6212], ["B", 0.0125, 0.3021, 0.1869], ["B", 0.0452, 0.8437, 0.3607], ["B", 0.5371, 0.7209, 0.2891], ["O", 0.1082, 0.9215, 0.4077], ["O", 0.8305, 0.2502, 0.4088], ["O", 0.3155, 0.8044, 0.9966], ["O", 0.3021, 0.7761, 0.4657], ["O", 0.0976, 0.2714, 0.6584], ["B", 0.3731, 0.8029, 0.3851], ["B", 0.8372, 0.4084, 0.5751], ["O", 0.1847, 0.761, 0.1636], ["B", 0.1185, 0.1209, 0.9141], ["O", 0.3785, 0.1728, 0.4227], ["O", 0.0235, 0.7548, 0.6208], ["B", 0.3505, 0.3955, 0.2864], ["O", 0.5923, 0.5879, 0.0792], ["O", 0.1256, 0.1665, 0.816], ["O", 0.5227, 0.6428, 0.7211], ["B", 0.5496, 0.6904, 0.0823], ["B", 0.0003, 0.0099, 0.6673], ["O", 0.4781, 0.0366, 0.7599], ["B", 0.8859, 0.3303, 0.7662], ["O", 0.1637, 0.5039, 0.8645], ["O", 0.985, 0.1139, 0.6832], ["Si", 0.2958, 0.4974, 0.8564], ["O", 0.1923, 0.1511, 0.9957], ["O", 0.3709, 0.6907, 0.6212], ["Si", 0.6695, 0.0151, 0.3051], ["O", 0.8076, 0.3816, 0.829], ["B", 0.4691, 0.0291, 0.09], ["O", 0.2069, 0.6081, 0.2802], ["O", 0.0888, 0.7454, 0.3327], ["O", 0.4762, 0.9549, 0.0075], ["B", 0.1123, 0.5641, 0.9443], ["O", 0.1133, 0.8712, 0.9912], ["O", 0.7044, 0.6175, 0.502], ["B", 0.5899, 0.167, 0.0048], ["B", 0.0434, 0.2025, 0.7406], ["O", 0.0512, 0.3742, 0.1112], ["O", 0.9149, 0.4253, 0.4782], ["O", 0.1276, 0.0797, 0.2954], ["B", 0.4886, 0.9263, 0.7507], ["O", 0.0026, 0.1932, 0.1664], ["O", 0.8943, 0.3764, 0.0045], ["O", 0.7009, 0.7837, 0.6799], ["O", 0.5556, 0.526, 0.8725], ["B", 0.8069, 0.3986, 0.939]]}, "structure_after_r2scan": {"lattice_angstrom": [[12.434, -0.368, 0.234], [-0.368, 12.183, -0.226], [0.234, -0.226, 11.899]], "sites_fractional": [["O", 0.6139, 0.677, 0.3379], ["O", 0.2656, 0.4465, 0.3738], ["B", 0.4306, 0.6419, 0.7119], ["O", 0.5096, 0.4006, 0.0443], ["O", 0.7142, 0.4574, 0.0108], ["B", 0.4367, 0.9601, 0.2871], ["O", 0.093, 0.9473, 0.7014], ["O", 0.6253, 0.7807, 0.5081], ["O", 0.055, 0.2613, 0.4769], ["B", 0.8498, 0.9232, 0.3029], ["O", 0.3437, 0.4476, 0.1885], ["B", 0.1183, 0.2543, 0.5711], ["O", 0.995, 0.3384, 0.2877], ["B", 0.319, 0.6997, 0.5521], ["O", 0.8944, 0.0249, 0.2727], ["B", 0.7653, 0.7099, 0.7258], ["O", 0.8738, 0.3538, 0.6636], ["B", 0.0317, 0.8735, 0.636], ["B", 0.1261, 0.9996, 0.3794], ["O", 0.1875, 0.0329, 0.4667], ["B", 0.6714, 0.5008, 0.5078], ["B", 0.4296, 0.3452, 0.7162], ["B", 0.0722, 0.9533, 0.0117], ["B", 0.5022, 0.3832, 0.5253], ["O", 0.1632, 0.6575, 0.947], ["O", 0.0811, 0.5218, 0.4424], ["B", 0.2957, 0.1948, 0.9718], ["O", 0.0309, 0.5135, 0.9803], ["O", 0.5136, 0.7516, 0.1929], ["Si", 0.2068, 0.5572, 0.4104], ["B", 0.6466, 0.6888, 0.4465], ["O", 0.4632, 0.4129, 0.6301], ["O", 0.3558, 0.9021, 0.3426], ["O", 0.9087, 0.835, 0.3165], ["O", 0.7646, 0.227, 0.2437], ["O", 0.5695, 0.9021, 0.65], ["O", 0.0361, 0.9667, 0.1217], ["O", 0.3434, 0.4979, 0.9809], ["B", 0.9543, 0.69, 0.6377], ["B", 0.9901, 0.5203, 0.5038], ["Si", 0.4779, 0.1593, 0.8223], ["Si", 0.5956, 0.4974, 0.0015], ["O", 0.6981, 0.1105, 0.3914], ["Si", 0.9592, 0.3059, 0.413], ["O", 0.503, 0.1476, 0.0854], ["B", 0.2484, 0.1302, 0.4754], ["B", 0.9893, 0.4212, 0.0316], ["O", 0.4405, 0.7352, 0.378], ["O", 0.5764, 0.4534, 0.4724], ["O", 0.2612, 0.6042, 0.5246], ["O", 0.6841, 0.2134, 0.0644], ["O", 0.7401, 0.9101, 0.316], ["O", 0.3583, 0.5969, 0.7871], ["O", 0.5776, 0.1958, 0.9036], ["B", 0.7073, 0.1675, 0.1626], ["Si", 0.0093, 0.0642, 0.2111], ["O", 0.7358, 0.4368, 0.5669], ["O", 0.9481, 0.5877, 0.5824], ["O", 0.0509, 0.0283, 0.9346], ["O", 0.5236, 0.7542, 0.9943], ["O", 0.5383, 0.9636, 0.33], ["O", 0.3644, 0.1536, 0.8912], ["Si", 0.2025, 0.7682, 0.0145], ["O", 0.8755, 0.7113, 0.7147], ["B", 0.6053, 0.5993, 0.7957], ["B", 0.3919, 0.2468, 0.4001], ["Si", 0.3795, 0.4046, 0.0626], ["O", 0.4131, 0.0103, 0.1928], ["B", 0.77, 0.1898, 0.3512], ["O", 0.7131, 0.6304, 0.7896], ["O", 0.9482, 0.2714, 0.8178], ["B", 0.1569, 0.7037, 0.2424], ["O", 0.3708, 0.3026, 0.3069], ["O", 0.4648, 0.2877, 0.4745], ["O", 0.4778, 0.2492, 0.7254], ["O", 0.9544, 0.9392, 0.5974], ["O", 0.353, 0.3782, 0.7926], ["O", 0.3197, 0.2874, 0.0359], ["O", 0.4756, 0.8571, 0.8198], ["O", 0.6727, 0.06, 0.1805], ["Si", 0.4478, 0.8478, 0.953], ["O", 0.2178, 0.213, 0.5478], ["B", 0.6348, 0.8207, 0.6167], ["B", 0.0138, 0.2935, 0.1811], ["B", 0.0169, 0.8207, 0.3176], ["B", 0.5239, 0.7222, 0.3018], ["O", 0.0894, 0.8922, 0.3692], ["O", 0.8466, 0.2347, 0.4216], ["O", 0.3236, 0.8098, 0.9765], ["O", 0.3018, 0.7939, 0.4968], ["O", 0.0875, 0.2915, 0.6726], ["B", 0.367, 0.8127, 0.4047], ["B", 0.8344, 0.4061, 0.5821], ["O", 0.2052, 0.7432, 0.1472], ["B", 0.1197, 0.1193, 0.917], ["O", 0.3427, 0.1441, 0.4137], ["O", 0.0389, 0.7626, 0.6162], ["B", 0.327, 0.3995, 0.2891], ["O", 0.5836, 0.6028, 0.0871], ["O", 0.1145, 0.1905, 0.8358], ["O", 0.5404, 0.6373, 0.7173], ["B", 0.5409, 0.7026, 0.0911], ["B", 0.0122, 0.0176, 0.669], ["O", 0.499, 0.0431, 0.7613], ["B", 0.8774, 0.3358, 0.7792], ["O", 0.1794, 0.4845, 0.8548], ["O", 0.99, 0.1195, 0.6919], ["Si", 0.3098, 0.49, 0.8504], ["O", 0.2012, 0.1358, 0.994], ["O", 0.397, 0.7028, 0.628], ["Si", 0.66, 0.0092, 0.3059], ["O", 0.8039, 0.3908, 0.8463], ["B", 0.4675, 0.0409, 0.0966], ["O", 0.2138, 0.6405, 0.3086], ["O", 0.052, 0.7245, 0.2723], ["O", 0.4825, 0.9668, 0.0095], ["B", 0.1247, 0.5514, 0.9292], ["O", 0.1241, 0.8614, 0.9822], ["O", 0.7033, 0.607, 0.4911], ["B", 0.5873, 0.1857, 0.0155], ["B", 0.0365, 0.2171, 0.7562], ["O", 0.0502, 0.3641, 0.0999], ["O", 0.9181, 0.4239, 0.4851], ["O", 0.1016, 0.0759, 0.3037], ["B", 0.5153, 0.9345, 0.7457], ["O", 0.0005, 0.1831, 0.1588], ["O", 0.8829, 0.392, 0.028], ["O", 0.7147, 0.7927, 0.6828], ["O", 0.5662, 0.5277, 0.8745], ["B", 0.8014, 0.4121, 0.9597]]}, "run_times": ["r²SCAN and HSE06 on the channel's crystal in our DFT code (8 atoms): 40 s on 16 vCPUs (AMD EPYC).", "melt, quench and vibrations of the glass with PET-MAD, 6 runs (130 atoms): 3,027 to 3,882 s each on 4 vCPUs (AMD EPYC).", "r²SCAN relaxation of the glass in our DFT code, 6 runs (130 atoms): 197 to 810 s each on 16 vCPUs (AMD EPYC, Intel Xeon).", "levels of the glass in our DFT code, once with HSE06 and twice with dielectric-dependent PBE0, 6 runs (130 atoms): 247 to 446 s each on 16 vCPUs (AMD EPYC).", "melt and quench of the insulator on the channel with PET-MAD, 10 runs (247 atoms): 593 to 1,406 s each on 16 vCPUs (AMD EPYC, Intel Xeon).", "r²SCAN relaxation of the stack in our DFT code, 10 runs (247 atoms): 156 to 352 s each on 16 vCPUs (AMD EPYC, Intel Xeon)."]}